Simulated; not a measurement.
{"material": "amorphous Zr₅₄Hf₄₆ oxide", "nominal_atomic_percent": {"Hf": 15.33, "O": 66.67, "Zr": 18.0}, "how_its_cells_were_made": "The learned potential PET-MAD-S 1.6 cooled 6 melts of about 100 atoms (starting temperature 4100 to 4500 K) at 91 to 300 K/ps, with its pressure corrected to DFT's, to 45% of their starting temperature, and then to 300 K in a few ps. VASP, in r²SCAN+rVV10 without spin, then relaxed each glass's atoms and volume at 0 K. Springs kept the hot anions from pairing. So fast a quench leaves more disorder than a real glass has, and the composition may really crystallise or unmix.", "cell": "Number 1 of 6. One cell's values scatter about the glass's.", "atoms_in_the_cell": {"Hf": 15, "O": 66, "Zr": 18}, "structure": {"method": "A learned potential's quench, last relaxed in r²SCAN+rVV10 by our DFT code.", "cubic_cell_side_angstrom": 10.963, "positions_angstrom": {"Hf": [[0.53, 3.2, 5.36], [2.07, 3.56, 8.5], [3.25, 5.3, 3.93], [3.52, 9.0, 9.95], [7.73, 6.79, 2.71], [7.57, 9.25, 7.19], [6.5, 3.84, 8.56], [7.87, 2.62, 5.38], [8.43, 10.73, 3.83], [0.83, 0.36, 9.8], [5.11, 0.7, 3.3], [5.69, 7.0, 8.58], [10.21, 2.21, 2.29], [5.13, 6.75, 0.99], [2.15, 7.91, 2.31]], "O": [[1.57, 6.64, 3.95], [8.3, 9.91, 10.92], [0.3, 9.67, 10.7], [7.62, 7.86, 8.78], [4.91, 8.87, 8.63], [7.09, 6.81, 4.56], [7.38, 4.18, 4.22], [0.73, 4.37, 7.25], [8.43, 2.0, 3.42], [6.02, 1.62, 4.81], [2.92, 0.02, 10.09], [9.77, 0.96, 9.96], [4.43, 6.67, 4.99], [9.57, 3.68, 5.98], [5.96, 7.98, 2.64], [10.02, 7.05, 0.44], [7.25, 9.62, 5.18], [2.4, 3.9, 5.2], [8.54, 2.54, 0.84], [8.38, 8.8, 2.47], [0.78, 1.7, 6.61], [1.11, 1.71, 1.41], [6.13, 5.29, 2.0], [0.38, 1.44, 4.09], [8.19, 2.68, 8.82], [9.53, 9.45, 7.13], [3.61, 2.76, 7.56], [0.67, 10.52, 8.05], [4.73, 8.81, 0.64], [5.17, 5.31, 7.61], [10.76, 3.81, 0.87], [4.57, 9.93, 4.07], [5.97, 0.06, 10.87], [9.84, 0.15, 2.17], [3.68, 0.66, 1.79], [2.21, 8.09, 0.37], [10.06, 9.75, 4.44], [1.77, 5.06, 9.82], [6.79, 5.45, 9.76], [4.36, 6.74, 10.11], [3.68, 6.6, 2.34], [5.9, 2.35, 9.77], [7.16, 7.37, 0.57], [5.65, 2.31, 1.77], [9.54, 6.57, 3.73], [7.81, 5.33, 7.17], [1.33, 5.86, 1.25], [1.93, 9.73, 3.07], [1.03, 9.16, 5.88], [10.35, 7.1, 8.86], [4.85, 4.24, 4.64], [10.82, 3.88, 3.42], [7.18, 10.9, 8.14], [6.33, 3.24, 6.62], [0.79, 2.47, 9.57], [3.23, 2.97, 10.44], [2.92, 3.95, 2.39], [0.13, 8.04, 2.39], [3.38, 1.42, 4.36], [1.95, 8.0, 8.86], [10.59, 6.92, 6.3], [9.54, 4.87, 9.35], [6.79, 10.82, 2.59], [8.93, 0.83, 5.63], [6.15, 7.73, 6.66], [8.61, 5.15, 1.71]], "Zr": [[10.79, 0.01, 6.08], [6.18, 5.46, 5.72], [6.66, 9.44, 1.1], [0.37, 8.46, 7.67], [2.02, 0.7, 2.99], [10.53, 5.59, 2.26], [1.9, 3.8, 0.77], [9.92, 9.37, 1.17], [7.6, 0.79, 9.81], [5.57, 8.35, 4.66], [4.29, 2.67, 5.7], [8.52, 6.6, 10.07], [9.76, 3.01, 10.14], [10.94, 7.93, 4.53], [0.95, 6.83, 10.34], [9.81, 5.32, 7.29], [7.17, 3.55, 2.23], [4.5, 1.5, 0.08]]}}, "density": {"method": "The volume that VASP's r²SCAN+rVV10 gave after the learned potential's quench.", "known_error": "It was 4% from the measured density (root mean square) in 45 oxide glasses and dense films.", "g_per_cm3": 6.77}, "thermal_conductivity": {"method": "Calculated by the harmonic theory of Allen and Feldman, in r²SCAN+rVV10 without spin, by our plane-wave PAW DFT code. That relaxed the cell's atoms again at its volume, to 0.003 eV/Å, and found its force constants by perturbation theory, at 500 eV and Γ. They were interpolated to 4×4×4 wavevectors, with the long-ranged forces of the Born charges. A mode's diffusivity sums its couplings to the others by the heat flux, and we gave that sum's delta function a Gaussian's standard deviation of 1.1 meV, which is four spacings of the lower half of the modes. The modes have Bose–Einstein statistics, and the structure is frozen at every temperature. Anharmonicity, the long free paths of sound waves, any electrons' heat and a film's interfaces are left out.", "known_error": "It usually reads low, and it failed its check on films. For about 55 bulk oxide glasses at room temperature, it gave a median 0.8 of the measured value, and 0.65 to 1.1 for eight in ten. About a quarter of those were measured as diffusivities, which we multiplied by our own heat capacities. For 19 oxide and nitride films the median was 0.8 too, but that range was 0.5 to 1.6, and it predicted the changes between one laboratory's films no better than assuming none. In–Zn and In–Ga–Zn oxides read 0.45 to 0.75, and no oxide of Hf or Zr could be checked. Other temperatures are nearly unchecked, and the cold values can be much lower still, as Si₃N₄'s was at 100 K.", "at_300_k_w_per_m_k": 0.822, "along_x_y_and_z_at_300_k_w_per_m_k": [0.812, 0.874, 0.78], "by_temperature_w_per_m_k": {"100 K": 0.398, "150 K": 0.558, "200 K": 0.676, "250 K": 0.761, "300 K": 0.822, "400 K": 0.898, "500 K": 0.941, "600 K": 0.966}}, "dielectric_response": {"method": "Perturbation theory in r²SCAN+rVV10 by our DFT code, on a shifted 2×2×2 mesh, with the ions' part from the harmonic modes at Γ. One soft mode can dominate that part in a cell.", "known_error": "These weren't themselves checked against measurements. In 356 oxide cells both constants were a median 2% above those of a method in VASP, whose static constant erred by about 25% against measured oxides. That one was 1.6 to 1.8 times too high for five of nine films with much La or Zr, and only 0.4 to 0.6 of the four highest measured constants, those of Nb₂O₅, SrTa₂O₆, LaLuO₃ and a bismuth borate.", "electronic_dielectric_constant": 4.28, "static_dielectric_constant": 18.7, "mean_born_charges_e": {"Hf": 4.98, "O": -2.5, "Zr": 5.02}}, "notes_on_the_results": {"remarks": ["2 of the 6 melts showed Bragg peaks at first, and ended amorphous only when cooled again, faster."]}, "run_times": ["r²SCAN+rVV10 relaxation, perturbation theory with a field and Allen–Feldman sums in our DFT code (99 atoms): 710 s on 16 vCPUs (AMD EPYC)."]}